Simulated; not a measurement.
{"formula": "MgCr3(SO4)6", "space_group": "R3", "property": "surface energy and work function", "of": {"face": "(0 0 0 1)", "terminations": ["3 O, with 3 O at 1.11 Å and 3 S at 1.25 Å beneath it as cut", "Cr, with MgO3 at 1.09 Å beneath it as cut"]}, "method": {"name": "r²SCAN on a slab", "program": "dft", "known_error": "In our r²SCAN tests on four faces of Fe and Ni, work functions were 0.25 to 1.0 eV too low, and Fe's mean surface energy matched measurement; other magnets' are untested."}, "notes": ["The slab was started in the crystal's magnetic order, and no other was tried at the face.", "The surface stress is rough: in our test on one face of a metal, it went from 0.8 to 1.9 N/m with the mesh and the thickness.", "The moments are sizes, for each element's outermost atoms, however deep those lie. Each is within a sphere whose radius is about 0.4 of its atom's shortest bond, so a change in that bond at the face changes the value by that alone.", "The cut breaks 5.2 Cr–O (1.97 Å) and 5.2 Mg–O (2.04 Å) bonds per nm², for the two new faces together.", "The slab's two sides differ, so its energy and stress are their means, and any pair of numbers is in the order of the terminations.", "The slab's atoms weren't shaken in DFT, so any distortion that orders the orbitals at the face may have been missed. In our tests with a U on six faces whose ions have a choice of orbitals, shaking lowered two surface energies, by 12 and 23%.", "The slab is bare and stoichiometric. A learned potential (PET-OMat) chose its cut and starting positions, from which r²SCAN relaxed it, with its middle held. A reconstruction may have been missed, and no other thickness was tried.", "The remaining notes are on the crystal's structure and ground state.", "r²SCAN can choose the wrong magnetic order, or give one to a crystal that really has none."], "caution": "Some of these results are doubtful; see the notes after them.", "values": {"mean_surface_energy_J_per_m2": 1.27, "work_function_eV": [8.96, 4.68], "mean_tensile_surface_stress_averaged_over_directions_N_per_m": -0.6, "outer_atoms_move_out_from_slab_middle_A": [{"O": -0.03}, {"Cr": -0.82}], "moment_within_spheres_of_topmost_atoms_μB": [{"Cr": 1.79}, {"Cr": 3.16}], "their_moment_within_spheres_in_the_crystal_μB": [{"Cr": 1.96}, {"Cr": 2.35}]}, "structure": {"cell": {"a": 8.125, "c": 22.214}, "sites": [["Mg", "3a", 0, 0, 0.0002], ["Cr", "3a", 0, 0, 0.2055], ["Cr", "3a", 0, 0, 0.5108], ["Cr", "3a", 0, 0, 0.7139], ["S", "9b", 0.0428, 0.6687, 0.7758], ["S", "9b", 0.0463, 0.3744, 0.2734], ["O", "9b", 0.0193, 0.805, 0.0529], ["O", "9b", 0.0392, 0.2162, 0.9452], ["O", "9b", 0.0812, 0.2184, 0.5602], ["O", "9b", 0.0979, 0.2307, 0.2562], ["O", "9b", 0.1425, 0.459, 0.331], ["O", "9b", 0.1664, 0.7054, 0.4362], ["O", "9b", 0.1912, 0.753, 0.8234], ["O", "9b", 0.1901, 0.7472, 0.1285]], "relaxed_in": "r²SCAN", "starting_structure": "a calculated one from the Materials Project", "slab": {"atoms": 68, "thickness_A": 14.8, "surface_cell": {"a": 8.12, "b": 8.12, "gamma": 120.0}}}, "ground_state": {"method": "r²SCAN", "program": "dft", "energy_above_hull_meV_per_atom": 7, "magnetic_order": "ferromagnetic", "kind_of_order_is_decided_in_this_method": false}, "notes_on_the_results": {"notes": ["Those differ slightly, which adds to the error of any difference between the runs, and can by itself fail a check.", "Relaxing moves Mg atoms by up to 2.8 Å, so the values are of a face that has rearranged, and may no longer end as it was cut.", "In r²SCAN+U (U = 1 eV on Cr) the crystal has a gap of 0.19 eV. Here it's relaxed and cut without the U, which our slabs keep only for closed shells, or for magnets with a clear gap. The slab's d or f electrons may still have settled in other orbitals than the crystal's, which isn't checked directly.", "Another cut of this face gives 1.16 J/m², as the mean of its two sides.", "The remaining notes are on the crystal's structure and ground state.", "The magnetic order is undecided, since the lowest states are too close to rank with confidence.", "The Cr ions lie on a symmetry axis and, by a rough count from the net moment, may have their d level partly filled. Uniform strains that split it led to no clearly lower state, but no run started from a Jahn–Teller distortion that alternates from ion to ion. So r²SCAN could have missed a gap that needs such a distortion, or an order of the orbitals or charges.", "Without a U, the gap in r²SCAN of a compound with moments on an open d shell can be several times too narrow."]}, "run_times": {"this_property": ["The learned potential PET-OMat, first guess at the structure, which DFT may not use (34 atoms): 9 s on 4 vCPUs (AMD EPYC).", "The learned potential PET-OMat, screening and relaxations of candidate slabs, 4 runs: from 2.2 min (at most 96 atoms, 1 face) to 7.7 min (at most 200 atoms, 10 faces) on 16 vCPUs (AMD EPYC), summing to 15 min.", "r²SCAN relaxation in a fixed cell, 4 runs (68 atoms, 25 k-points, spin-polarised, cell with vacuum): from 3.2 min to 11 min (both of those: 9 steps) on 16 vCPUs (Intel Xeon), summing to 32 min.", "r²SCAN single point, 7 runs (spin-polarised): from 2.1 min (68 atoms, 49 k-points, cell with vacuum) to 10 min (34 atoms, 490 k-points) on 16 vCPUs, summing to 37 min.", "r²SCAN single point with band energies (68 atoms, 49 k-points, bands at 20 k-points, spin-polarised, cell with vacuum): 7.7 min on 16 vCPUs (Intel Xeon).", "r²SCAN relaxation in a fixed cell (68 atoms, 25 k-points, spin-polarised, cell with vacuum, 18 steps): 45 min on 16 vCPUs (Intel Xeon).", "r²SCAN single point (68 atoms, 49 k-points, spin-polarised, cell with vacuum): 3.2 min on 16 vCPUs (AMD EPYC).", "Together these used 37 vCPU-hours.", "These runs were for 5 cuts of its faces together."]}}